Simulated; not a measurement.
{"formula": "ZnO2", "space_group": "Pa-3", "property": "point defect", "of": {"defect": "O vacancy"}, "method": {"name": "HSE06 supercell at one k-point, with the atoms held where r²SCAN left them after a search in PBEsol, and corrected for its size", "program": "VASP 6.6.1, with our DFT code for the band gap and the permittivities, and pydefect 0.10.1 for the correction", "known_error": "Seven anion vacancies' levels were 0.5 eV from measured ones on average."}, "notes": ["The remaining notes are on the crystal's structure and ground state.", "The gap in r²SCAN is typically 20 to 30% too narrow, by our tests."], "caution": "Some of these results are doubtful; see the notes after them.", "structure": {"cell": {"a": 4.873}, "sites": [["Zn", "4a", 0, 0, 0], ["O", "8c", 0.4122, 0.4122, 0.4122]], "relaxed_in": "r²SCAN", "starting_structure": "a calculated one from the Materials Project"}, "values": {"stable_charges": null, "transition_levels": null}, "ground_state": {"method": "r²SCAN", "program": "our DFT code", "energy_above_hull_meV_per_atom": 213, "magnetic_order": "none"}, "notes_on_the_results": {"notes": ["Charges from +2 to −4 were calculated, in a supercell of 96 atoms whose images lie 9.7 Å apart. There, at one mean-value k-point, away from Γ, VASP relaxed 15 defect structures with PBEsol, and then, with r²SCAN, the best at each charge that the defect held. A relaxation stops, often at its first step in the second functional, once it is predicted to gain under 4 meV more in the first or 8 meV in the second, and that gain is counted. One that runs out of steps may have up to 50 meV left. The size correction (after Kumagai and Oba) uses a static permittivity of 9.9.", "VASP then ran HSE06 on five of the defect's structures and on the perfect cell, with the atoms held. Those are the states that were stable in r²SCAN or might become so, and the hybrid hasn't tested any other charge. The valence-band top is the perfect cell's highest level, moved by r²SCAN's step from its k-point to the true top, and the gap of 4.5 eV is HSE06's by our DFT code.", "Its levels in HSE06 aren't settled, since not every run finished soundly.", "Counting from the valence-band top, the study from r²SCAN's energies, in the same gap, has (0/−1) at 1.81 eV; (−1/−3) unsettled at 2.19 eV; (−3/−4) at 2.55 eV. Not all of that study's levels are settled.", "These further numbers aren't settled. By HSE06's own states, at 0, −1, −3 and −4, (0/−1) lies 2.11 eV above the valence-band top, (−1/−3) lies 2.16 eV below the conduction-band bottom and (−3/−4) lies 1.60 eV below the conduction-band bottom.", "The remaining notes are on the crystal's structure and ground state.", "Learned potentials relaxed some other structures of this formula and put them higher, and DFT didn't calculate them, so one may still be lower."]}, "run_times": {"this_property": ["Our DFT code, r²SCAN single point (12 atoms, 5×5×5 k-mesh): 4 s on 4 vCPUs (AMD EPYC).", "Our DFT code, HSE06 single point with band energies, 2 runs (12 atoms, 5×5×5 k-mesh): 24 s (bands at 1 k-point) and 27 s (bands at 2 k-points) on 16 vCPUs.", "Our DFT code, r²SCAN single point with band energies (12 atoms, 250 k-points, bands at 4 k-points): 5 s on 4 vCPUs (AMD EPYC).", "Our DFT code, r²SCAN DFPT Γ-point phonons, permittivity and Born charges with their ground state (12 atoms, 5×5×5 k-mesh, further k-points of its own for the field's response): 15 s on 16 vCPUs (AMD EPYC).", "pydefect, finite-size charge corrections, 20 runs: 2 to 4 s each on 4 vCPUs (AMD EPYC), summing to 51 s.", "Its runs, timed or not, include those on the perfect crystal, and the semilocal search for the defect's structures."]}}